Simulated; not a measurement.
{"formula": "ErFe2B2", "space_group": "I4/mmm", "property": "Raman spectrum", "method": {"name": "harmonic modes at Γ, from force constants by displacements in r²SCAN", "program": "Our DFT code, with our own scripts for the modes and their symmetries", "known_error": "In our tests on 8 metals, half of 23 measured Raman lines were met within 2.1%, but three were 13 to 15% off."}, "notes": ["Only a few kinds of bond are examined in naming a mode's motion, so it may also stretch others.", "The lines' areas aren't calculated.", "Scattering by magnons is left out.", "The k-points can move a metal's low modes far: in our tests a denser mesh raised one by half in one metal, and made a large imaginary one real in another.", "Our tests of these vibrations against measurement had no crystal with a partly filled 4f shell in the core.", "The remaining notes are on the crystal's structure and ground state.", "Er is calculated as trivalent, with its 4f electrons held in the core, so their moment and levels are left out. Its PAW file is pslibrary's, regenerated with an added f projector that was set by agreement with VASP.", "r²SCAN puts the magnetic metals Cr, Fe and Co too low in energy beside many of their compounds, so one that has been made can seem unstable, most of all where that element is among its competing phases.", "r²SCAN can give a metal moments that are too large, or that the real one lacks, and can choose the wrong order."], "caution": "Some of these results are doubtful; see the notes after them.", "values": {"lines_allowed_by_symmetry": 4, "strongest_line_cm-1": null, "strongest_line_percent_of_area": null, "strongest_line_efficiency_1e-9_per_cm_per_sr": null, "total_efficiency_1e-9_per_cm_per_sr": null, "lines": [{"frequency_cm-1": 294, "symmetry": "B1g", "kinetic_energy_and_motion": "Fe 100%"}, {"frequency_cm-1": 307, "symmetry": "A1g", "kinetic_energy_and_motion": "B 100%; stretches Fe–B"}, {"frequency_cm-1": 315, "symmetry": "Eg", "kinetic_energy_and_motion": "Fe 94%"}, {"frequency_cm-1": 542, "symmetry": "Eg", "kinetic_energy_and_motion": "B 94%; stretches Fe–B"}], "optical_modes_by_where_symmetry_allows_them": {"Raman": "A1g + B1g + 2Eg", "infrared": "2A2u + 2Eu"}}, "structure": {"cell": {"a": 3.46, "c": 9.474}, "sites": [["Er", "2a", 0, 0, 0], ["Fe", "4d", 0, 0.5, 0.25], ["B", "4e", 0, 0, 0.386]], "relaxed_in": "r²SCAN", "starting_structure": "a measured one from the Crystallography Open Database"}, "ground_state": {"method": "r²SCAN", "program": "our DFT code", "energy_above_hull_meV_per_atom": 46, "magnetic_order_without_4f_moments": "ferromagnetic"}, "notes_on_the_results": {"notes": ["In r²SCAN the crystal has no gap, so any laser would be in resonance.", "A separate calculation of its harmonic spectrum, by frozen waves, found no imaginary mode at its own wavevectors."]}, "run_times": {"this_property": ["Our DFT code, r²SCAN finite-difference Γ-point phonons with their ground state (5 atoms, 1,600 k-points, spin-polarised): 1.9 min on 16 vCPUs (Intel Xeon)."]}}